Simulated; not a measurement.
{"formula": "Tb3Al", "space_group": "Pm-3m", "property": "relaxed structure and formation energy", "method": {"name": "r²SCAN", "program": "our DFT code", "known_error": "On compounds of trivalent lanthanides with 4f in the core in our tests, it missed measured volumes by 1.5% and five formation enthalpies by 0.1 eV per atom on average. Its competing phases and elements may have used one too. Put on one zero, their energies agreed within 0.13 meV per atom in nine of ten, but about one magnetic run in fifty ended in another state."}, "notes": ["A learned potential took the relaxation's first steps, and DFT finished it. No distortion of lower symmetry was looked for, except any that an order of spins or orbitals brings, so the crystal may be unstable against one.", "The hull is built from a list of measured and predicted phases of these elements, in the same method. Most of those were relaxed by a learned potential and then loosely by DFT, which in a few left the potential's cell as it was.", "The states at the Fermi level are averaged over about 0.1 eV.", "A real form can lie above another if it is made at high pressure or temperature. DFT can also misrank two forms, as r²SCAN puts rutile above anatase, and hcp Co above bcc.", "Tb is calculated as trivalent, with its 4f electrons held in the core, so their moment and levels are left out. Its PAW file is pslibrary's, regenerated with an added f projector that was set by agreement with VASP."], "caution": "Some of these results are doubtful; see the notes after them.", "structure": {"cell": {"a": 4.756}, "sites": [["Tb", "3c", 0, 0.5, 0.5], ["Al", "1a", 0, 0, 0]], "relaxed_in": "r²SCAN", "before_relaxation": {"source": "a calculated one from the Materials Project", "space_group": "Pm-3m", "cell": {"a": 4.761}, "sites": [["Tb", "3c", 0, 0.5, 0.5], ["Al", "1a", 0, 0, 0]]}}, "values": {"formation_energy_eV_per_atom": -0.223, "energy_above_hull_meV_per_atom": 29, "band_gap_eV": 0.0, "states_at_fermi_level_per_eV_per_atom": 0.96, "unenhanced_sommerfeld_coefficient_mJ_per_K2_per_mol_of_atoms": 2.27, "density_g_per_cm3": 7.77, "volume_Å3_per_atom": 26.9, "magnetic_order_without_4f_moments": "ferromagnetic", "kind_of_order_is_decided_in_this_method": false, "net_moment_without_4f_moments_μB_per_formula_unit": 0.72, "dimensions_of_bonding": 3, "is_polar": false, "nearest_neighbours_Å": {"Tb–Al": 3.36, "Tb–Tb": 3.36}, "neighbours": {"Tb": "8 Tb at 3.36 Å and 4 Al at 3.36 Å [cuboctahedron]", "Al": "12 Tb at 3.36 Å [cuboctahedron]"}, "lowest_mixture_of_other_formulas": [{"formula": "Tb2Al", "space_group": "Pnma", "share_of_atoms": 0.75, "formation_energy_eV_per_atom": -0.336, "structure_is_from": "the Materials Project"}, {"formula": "Tb", "share_of_atoms": 0.25}], "energy_above_that_mixture_meV_per_atom": 29}, "notes_on_the_results": {"notes": ["Its only moments lie outside the 4f shells of Tb. The real crystal's order would be set by the 4f moments, which are left out.", "The formation energy is relative to hcp Tb (with weak ferromagnetic 5d moments in r²SCAN; another order or stacking of that metal may lie slightly lower) and fcc Al.", "Another structure of this formula, one built by analogy with a form of Ce₃Al, in space group P6_3/mmc, lies 19 meV per atom below the crystal. That structure has a formation energy of −0.242 eV per atom and 26.7 Å³ per atom, and is listed with 16 atoms in its primitive cell. On its own mesh of k-points, that structure's gap is zero in r²SCAN.", "The relaxed crystal is itself among the listed phases, one from the Materials Project, and the Materials Project or the COD lists a sample in its space group.", "Formation energies here have false steps from one lanthanide to the next. The energy above the hull mostly cancels these steps. These calculations overstate the lanthanides' contraction. In our r²SCAN tests against measured cells, insulators' volumes were typically 2% too large with Pr or Nd and 1 to 2% too small with Dy to Tm, against 0.5% too large with Y, La or Lu.", "The magnetic order is undecided, since the lowest states are too close to rank with confidence. DFT often gives a metal weak moments, outside its 4f shells, that the real one lacks, so this one's may not be real.", "Its lanthanide's own metal may have a lower magnetic order or stacking than we have counted, which could raise the energy above the hull slightly."]}, "run_times": {"relaxation_and_ground_state": ["The learned potential PET-OMat, first guess at the structure, which DFT may not use (4 atoms): 6 s on 4 vCPUs (AMD EPYC).", "Our DFT code, r²SCAN single point, 9 runs: from 6 s (4 atoms, 5×5×5 k-mesh, spin-polarised) to 26 s (8 atoms, 216 k-points, spin-polarised, light settings) on 4 vCPUs, summing to 90 s.", "Our DFT code, r²SCAN relaxation, 4 runs (4 atoms): from 10 s to 17 s (both of those: 500 k-points, spin-polarised, 4 steps) on 4 vCPUs, summing to 54 s.", "Our DFT code, r²SCAN single point with band energies (4 atoms, 2,048 k-points, bands at 85 k-points, spin-polarised): 22 s on 4 vCPUs (Intel Xeon Platinum 8488C).", "Together these used 11 vCPU-minutes."]}}